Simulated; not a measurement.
{"formula": "Ag2HgGeSe3S", "space_group": "Cm", "property": "Raman spectrum", "method": {"name": "harmonic modes at Γ, from force constants by displacements in r²SCAN+rVV10, and Born charges and Raman tensors by perturbation theory in r²SCAN, with Placzek's formula for a powder's areas at 532 nm and 300 K, off resonance", "program": "The DFT code, with our own scripts for the modes, their symmetries and their areas", "known_error": "In our tests on 40 insulators, half of 110 measured Raman lines were met within 1.4%, and nine in ten within 7%."}, "notes": ["Strongest means of largest area. Widths aren't calculated, and a narrow line may stand taller.", "Only a few kinds of bond are examined in naming a mode's motion, so it may also stretch others.", "Wavevectors q are in the reciprocal axes of the conventional cell.", "The values leave out spin–orbit coupling.", "The remaining notes are on the crystal's structure and ground state.", "r²SCAN+rVV10 puts Cu's and Ag's filled d levels too high, so such a compound's gap is typically 0.6 to 1.1 eV too narrow, and can close."], "caution": "Some of these results are doubtful; see the notes after them.", "structure": {"cell": {"a": 8.222, "b": 8.218, "c": 7.162, "beta": 124.41}, "sites": [["Ag", "4b", 0, 0.2248, 0], ["Hg", "2a", 0.5645, 0, 0.491], ["Ge", "2a", 1.0341, 0, 0.4804], ["Se", "2a", 0.6822, 0, 0.2178], ["Se", "4b", 0.1244, 0.2282, 0.7251], ["S", "2a", 0.1595, 0, 0.2761]], "relaxed_in": "r²SCAN+rVV10", "starting_structure": "a calculated one from the Open Quantum Materials Database"}, "values": {"lines_allowed_by_symmetry": 21, "strongest_line_cm-1": null, "strongest_line_percent_of_area": null, "strongest_line_efficiency_1e-9_per_cm_per_sr": null, "total_efficiency_1e-9_per_cm_per_sr": null, "lines": [{"frequency_cm-1": 9, "symmetry": "A″", "area_percent_of_strongest": null, "kinetic_energy_and_motion": "Ag 50%, Hg 33%, Se 16%"}, {"frequency_cm-1": 27, "symmetry": "A′", "area_percent_of_strongest": null, "kinetic_energy_and_motion": "Hg 54%, Ag 29%"}, {"frequency_cm-1": 37, "symmetry": "A″", "area_percent_of_strongest": null, "kinetic_energy_and_motion": "Ag 68%, Se 18%"}, {"frequency_cm-1": 41, "symmetry": "A′", "area_percent_of_strongest": null, "kinetic_energy_and_motion": "Hg 54%, Se 16%"}, {"frequency_cm-1": 56, "symmetry": "A′", "area_percent_of_strongest": null, "kinetic_energy_and_motion": "Ag 79%"}, {"frequency_cm-1": 59, "symmetry": "A″", "area_percent_of_strongest": null, "kinetic_energy_and_motion": "Ag 77%"}, {"frequency_cm-1": 103, "symmetry": "A″", "area_percent_of_strongest": null, "kinetic_energy_and_motion": "Se 36%, Ag 26%, Hg 25%"}, {"frequency_cm-1": 104, "symmetry": "A′", "area_percent_of_strongest": null, "kinetic_energy_and_motion": "Ag 34%, Ge 21%, Se 21%"}, {"frequency_cm-1": 115, "symmetry": "A′", "area_percent_of_strongest": null, "kinetic_energy_and_motion": "Ag 48%, Se 36%"}, {"frequency_cm-1": 150, "symmetry": "A″", "area_percent_of_strongest": null, "kinetic_energy_and_motion": "Se 85%"}, {"frequency_cm-1": 159, "symmetry": "A′", "area_percent_of_strongest": null, "kinetic_energy_and_motion": "Se 68%, Ag 19%"}, {"frequency_cm-1": 160, "symmetry": "A″", "area_percent_of_strongest": null, "kinetic_energy_and_motion": "Se 76%"}, {"frequency_cm-1": 164, "symmetry": "A′", "area_percent_of_strongest": null, "kinetic_energy_and_motion": "Se 90%"}, {"frequency_cm-1": 171, "symmetry": "A″", "area_percent_of_strongest": null, "kinetic_energy_and_motion": "Se 77%"}, {"frequency_cm-1": 174, "symmetry": "A′", "area_percent_of_strongest": null, "kinetic_energy_and_motion": "Se 71%"}, {"frequency_cm-1": 215, "symmetry": "A′", "area_percent_of_strongest": null, "kinetic_energy_and_motion": "Se 72%, Ge 16%"}, {"frequency_cm-1": 245, "symmetry": "A′", "area_percent_of_strongest": null, "kinetic_energy_and_motion": "S 80%"}, {"frequency_cm-1": 249, "symmetry": "A″", "area_percent_of_strongest": null, "kinetic_energy_and_motion": "S 81%"}, {"frequency_cm-1": 251, "symmetry": "A″", "area_percent_of_strongest": null, "kinetic_energy_and_motion": "Ge 59%, Se 41%"}, {"frequency_cm-1": 257, "symmetry": "A′", "area_percent_of_strongest": null, "kinetic_energy_and_motion": "Ge 57%, Se 34%"}, {"frequency_cm-1": 366, "symmetry": "A′", "area_percent_of_strongest": null, "kinetic_energy_and_motion": "S 69%, Ge 30%; stretches Ge–S"}], "optical_modes_by_where_symmetry_allows_them": {"Raman and infrared": "12A′ + 9A″"}, "mean_electronic_permittivity": null}, "ground_state": {"method": "r²SCAN+rVV10", "program": "dft", "energy_above_hull_meV_per_atom": 24, "magnetic_order": "none"}, "notes_on_the_results": {"notes": ["In r²SCAN+rVV10 the crystal has almost no gap, so any laser would be in resonance.", "In r²SCAN+rVV10 the least direct gap is only 0.30 eV, just under our limit of 0.3 eV, below which the response to a field may not be converged.", "In r²SCAN+rVV10 the least direct gap is only 0.30 eV, under our limit of 0.7 eV, below which a response of third order depends strongly on the gap, and may not be converged. So the lines' areas, the permittivity and any longitudinal frequency are unsettled, and nothing that rests on them counts as a value.", "Its lines under 50 cm⁻¹ aren't counted among the strongest, in the shares or in the efficiencies. They lie close to the laser's own line, and their areas go nearly as the inverse square of an unsure frequency. As calculated, and in percent of the strongest line above 50 cm⁻¹, those areas are 174 at 9, 194 at 27, 16 at 37 and 44 at 41 cm⁻¹.", "By the unsettled areas, the line of largest area above 50 cm⁻¹, at 215 cm⁻¹ and of symmetry A′, has an efficiency of 28617 × 10⁻⁹ per cm and steradian, and 35% of the area of all the transverse lines above 50 cm⁻¹. Together, they have 81197 × 10⁻⁹ per cm and steradian.", "In the vibration at 215 cm⁻¹, with the largest move of an atom taken as 0.1 Å, the first-order changes of length include +0.08 to +0.14 Å for Ge–Se (2.38 to 2.40 Å long), −0.05 to −0.03 Å for Ag–Se (2.59 to 2.68 Å long, and changing most at 2.67) and −0.02 Å for Hg–Se (2.63 to 2.67 Å long).", "For the three strongest lines above 50 cm⁻¹ by the unsettled areas, the sites with at least 15% of the kinetic energy are: Se1 (37%), Se2 (35%) and Ge (16%) in the A′ line at 215 cm⁻¹; Ag (34%) and Ge (21%) in the A′ line at 104 cm⁻¹; Se2 (31%), Ag (26%) and Hg (25%) in the A″ line at 103 cm⁻¹. An element's sites are numbered in the structure's order.", "With a least direct gap of only 0.30 eV in r²SCAN+rVV10, the Raman strengths are rough, and in our test a gap of 1.2 eV gave ZnO the wrong strongest line. They grow fast as a gap narrows, so any error in the gap shows in them, and a laser of 2.33 eV that is near the real gap, or above it, gives other strengths, by resonance.", "The lowest frequency is too near zero to tell whether the crystal would distort, since for such a vibration a real one under 20 cm⁻¹ can't be told from an imaginary one.", "Polar modes are given at their transverse frequencies, with only the Raman area that is scattered within about 15 cm⁻¹ of those. Their longitudinal and oblique waves scatter at other frequencies, up to 383 cm⁻¹, and are left out of the lines, the total and the shares.", "Its harmonic spectrum, by frozen waves, has a mode of 12i cm⁻¹ at q = (0, 0, 1/2), so the crystal may distort at 0 K, and all of this is for the undistorted structure.", "The remaining notes are on the crystal's structure and ground state.", "The crystal's relaxation moved far from the starting structure."]}, "run_times": {"this_property": ["r²SCAN+rVV10 finite-difference Γ-point phonons with their ground state, 2 runs (8 atoms): 3.0 min (200 k-points) and 16 min (800 k-points) on 16 vCPUs (AMD EPYC).", "r²SCAN DFPT permittivity and Born charges with their ground state (8 atoms, 200 k-points, further k-points of its own for the field's response): 8 s on one H100 GPU.", "r²SCAN DFPT Raman tensors and χ⁽²⁾ with their ground state (8 atoms, 4×4×4 k-mesh, 384-point k-mesh for the density and further k-points of its own for the field's response): 23 min on 16 vCPUs (AMD EPYC).", "Together these used 11 vCPU-hours and 8 s of an H100."]}}